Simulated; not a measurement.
{"formula": "SrAl2Sb2O7", "space_group": "R32", "property": "point defect", "of": {"defect": "Sr on Sb's site"}, "method": {"name": "r²SCAN supercell at one k-point, searched from several starting structures in PBEsol, corrected for its size, and set against HSE06's band edges", "program": "VASP 6.6.1, with our DFT code for the band edges and the permittivity, and pydefect 0.10.1 for the correction"}, "notes": ["Charges from +3 to −1 were calculated, in a supercell of 48 atoms whose images lie 9.9 Å apart. There, at one mean-value k-point, away from Γ, VASP relaxed 16 defect structures with PBEsol, and then, with r²SCAN, the best at each charge that the defect held. A relaxation stops, often at its first step in the second functional, once it is predicted to gain under 4 meV more in the first or 8 meV in the second, and that gain is counted. One that runs out of steps may have up to 50 meV left. The size correction (after Kumagai and Oba) uses a static permittivity of 6.0 to 8.8 by axis.", "Only the nearest neighbours are listed, so longer bonds may be left out.", "The remaining notes are on the crystal's structure and ground state.", "The gap in r²SCAN is typically 20 to 30% too narrow, by our tests."], "caution": "Some of these results are doubtful; see the notes after them.", "values": {"stable_charges": null, "transition_levels": null, "formation_energy_with_fermi_level_at_valence_band_top_eV": null, "formation_energy_with_fermi_level_in_mid_gap_eV": null}, "structure": {"cell": {"a": 5.36, "c": 23.355}, "sites": [["Sr", "3a", 0, 0, 0], ["Al", "6c", 0, 0, 0.4263], ["Sb", "6c", 0, 0, 0.2214], ["O", "3b", 0, 0, 0.5], ["O", "18f", -0.0002, 0.613, 0.0672]], "relaxed_in": "r²SCAN", "starting_structure": "a calculated one, made by putting other elements into a structure from the Materials Project or the Crystallography Open Database and relaxing it with the learned potential PET-OMat"}, "ground_state": {"method": "r²SCAN", "program": "our DFT code", "energy_above_hull_meV_per_atom": 25, "magnetic_order": "none"}, "notes_on_the_results": {"notes": ["The band edges are HSE06's, by our DFT code, 4.4 eV apart. Aligned by the mean electrostatic potential, HSE06's valence-band top lies 0.45 eV below r²SCAN's, and its conduction-band bottom 0.22 eV above r²SCAN's, whose gap is 3.71 eV with the supercell's settings. These values leave out spin–orbit coupling, which hardly changes the ground state's gap. Unless it is said below, a deep level stays put while those edges move, so its depth changes by that edge's shift.", "The defect's levels aren't settled, since at a charge of +3 and +2 the whole cell rearranged. Started from the same rearrangement, the perfect supercell gains nothing that matters in PBEsol, so the rearrangement is the defect's own, and reaches too far for this cell.", "The study goes on without counting those runs of the defect, so none of the numbers below is settled. That leaves no calculated state at a charge of +3 and +2, though one there may be stable. It may lie far lower, so any formation energy below may be far too high, and any charge beyond those that were calculated is a guess. As the Fermi level rises through the gap, the defect's charge goes from 0 to −1. (0/−1) lies 1.87 eV above the valence-band top and 2.51 eV below the conduction-band bottom: its hole traps itself on a single O (one with 1 Al and 2 Sr neighbours). That comes from the closed shell's own orbital, counted from the band edge, which avoids the self-interaction that spreads such a carrier. This level moves with that edge, so HSE06's shift is no part of its depth. A missing state could only deepen the acceptor level.", "At a charge of −1, it has 3 O at 2.36 Å, where Sb had 3 O at 1.96 Å, and lies 0.3 Å off the site. At a charge of 0 the defect has the trapped hole. 87% of its orbital is on one O. The O's bond to Al, of 1.70 Å, lengthens by 0.08 Å, and its 2 bonds to Sr, of 2.35 Å, lengthen by 0.20 Å.", "Formation energy, not settled: 3.18 eV with the Fermi level in mid-gap (3.50 eV at the valence-band top and 0.99 eV at the conduction-band bottom), under the conditions of growth that favour the defect most, with chemical potentials, counted from the elements at 0 K, of −4.61 eV for Sr and −0.12 eV for Sb, in equilibrium with solid AlSbO₃ from Alexandria, solid SrAl₁₂O₁₉ from the Materials Project, solid SrSb₂O₄ (structure by analogy) and solid Sr₂Sb₂O₇ from the Materials Project. Under the conditions that favour it least, it costs 0.04 eV more. These energies put the crystal 25 meV per atom above its competing phases of other formulas, which is within the functional's error, so it is taken as level with them, which narrows the chemical potentials' range or fixes them.", "At a charge of 0 the defect can capture an electron from the conduction-band bottom, which frees 2.51 eV. Its luminescence isn't settled, since its levels aren't, so these numbers are only for information. The atoms then move, by 4.2 amu^½ Å in mass-weighted distance, and give 1.20 eV to phonons, so the emission peaks at 1.31 eV. Of that relaxation, 0.42 eV is the correction for the cell's size, mostly for the ions' polarisation beyond it. The motion and its forces are only those within the cell. By the forces that set off that motion, the phonons' mean energy is 54 meV, and so the Huang–Rhys factor is 22. That makes the band 0.60 eV wide at half its height in the cold, and 0.68 eV at 300 K. The two states' parabolas cross 0.35 eV up, which is the classical barrier to capture without light. Any error in HSE06's gap passes into these energies.", "At a charge of +3 and +2 at least one starting structure didn't settle, or rearranged the whole cell, and is left out.", "These further numbers aren't settled. States at a charge of +3 and +2 aren't counted, since the whole cell rearranged. If they are counted, then by r²SCAN's own states, at +3, +2, +1, 0 and −1, without the trapped one, (+3/0) lies 0.68 eV above the valence-band top, and the uncounted state at a charge of +2 misses being stable by 0.56 eV."], "on_the_method": {"known_error": "This sort of defect wasn't checked systematically, but donors' levels deeper than 0.1 eV were 0.4 eV from measured ones on average, and anion vacancies' 0.6 eV; formation energies were 0.5 eV off for Schottky and Frenkel pairs, nearly all in halides, and a like calculation of neutral oxygen vacancies was 0.8 eV off."}}, "run_times": {"this_property": ["Our DFT code, r²SCAN single point (12 atoms, 49 k-points): 4 s on 4 vCPUs (AMD EPYC).", "Our DFT code, HSE06 single point (12 atoms, 36 k-points): 21 s on 16 vCPUs (AMD EPYC).", "Our DFT code, r²SCAN single point with band energies (12 atoms, 108 k-points, bands at 4 k-points): 11 s on 4 vCPUs (AMD EPYC).", "Our DFT code, r²SCAN DFPT Γ-point phonons, permittivity and Born charges with their ground state (12 atoms, 49 k-points, further k-points of its own for the field's response): 29 s on 16 vCPUs (AMD EPYC).", "pydefect, finite-size charge corrections, 22 runs: 2 to 3 s each on 4 vCPUs, summing to 50 s.", "Its runs, timed or not, include those on the perfect crystal, and any on an element, but not those behind its hull of competing phases."]}}